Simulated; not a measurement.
{"formula": "Mg3ZnO4", "space_group": "Pm-3m", "property": "point defect", "of": {"defect": "N on O's site", "site": ["O", "3d", 0.5, 0, 0]}, "method": {"name": "r²SCAN supercell at one k-point, searched from several starting structures in PBEsol, relaxed in VASP, given its energies by single points in our DFT code, corrected for its size, and set against HSE06's band edges", "program": "VASP 6.6.1 for the supercells' structures, with our DFT code for their energies, our DFT code for the band edges and the permittivity, and pydefect 0.10.1 for the correction", "known_error": "Twenty-four acceptors' levels were 0.26 eV from measured ones on average, and mostly too deep; formation energies were 0.5 eV off for Schottky and Frenkel pairs, nearly all in halides, and a like calculation of neutral oxygen vacancies was 0.8 eV off. All those tests but the oxygen vacancies' had VASP's energies for the supercells, and not our DFT code's. The cells weren't relaxed again in our DFT code, which would usually change the energies only slightly. A capture's relaxation and emission peak are more sensitive to that."}, "notes": ["N₂ and O₂ are taken as no richer than at 1000 K and 1 bar, and all else is at 0 K.", "The remaining notes are on the crystal's structure and ground state.", "The gap in r²SCAN is typically 20 to 30% too narrow, by our tests."], "caution": "Some of these results are doubtful; see the notes after them.", "values": {"host_band_gap_eV": 4.2, "stable_charges": [0, -1], "transition_levels": [{"charges": "0/-1", "above_valence_band_eV": 1.6, "below_conduction_band_eV": 2.6}], "formation_energy_with_fermi_level_at_valence_band_top_eV": {"0": 3.21, "-1": 4.81}, "formation_energy_with_fermi_level_in_mid_gap_eV": 2.71, "growth_for_these_energies": {"favours_the_defect": "most", "chemical_potentials_from_elements_at_0_K_eV": {"N": -1.03, "O": -3.27}, "in_equilibrium_with": ["the phases into which the crystal would decompose, in its place", "N₂ gas at 1000 K and 1 bar", "elemental Zn", "solid ZnO from the Materials Project"]}, "unpaired_electrons": {"0": 1, "-1": 0}, "capture_of_a_carrier": {"charge_before": 0, "captures": "electron", "zero_phonon_line_eV": 2.6, "relaxation_energy_eV": 0.88, "mean_phonon_energy_meV": 67, "huang_rhys_factor": 13.1, "classical_barrier_to_nonradiative_capture_eV": 0.84, "emission_peak_if_radiative_eV": 1.72, "emission_width_at_300_K_eV": 0.62}}, "structure": {"cell": {"a": 4.223}, "sites": [["Mg", "3c", 0, 0.5, 0.5], ["Zn", "1a", 0, 0, 0], ["O", "1b", 0.5, 0.5, 0.5], ["O", "3d", 0.5, 0, 0]], "relaxed_in": "r²SCAN", "starting_structure": "a calculated one from the Materials Project"}, "ground_state": {"method": "r²SCAN", "program": "our DFT code", "energy_above_hull_meV_per_atom": 22, "magnetic_order": "none"}, "notes_on_the_results": {"notes": ["Charges from +1 to −1 were calculated, in a supercell of 96 atoms whose images lie 10.3 Å apart. There, at one mean-value k-point, away from Γ, VASP relaxed ten defect structures with PBEsol, and then, with r²SCAN, the best at each charge that the defect held. A relaxation stops, often at its first step in the second functional, once it is predicted to gain under 4 meV more in the first or 8 meV in the second, and that gain is counted. One that runs out of steps may have up to 50 meV left. The size correction (after Kumagai and Oba) uses a static permittivity of 12.3. Of two sites it is on the one that is lowest at a charge of −1, by 0.55 eV in PBEsol. Its other charges were started only there, and on another site its levels may differ.", "Aligned by the mean electrostatic potential, HSE06's valence-band top lies 0.97 eV below r²SCAN's, and its conduction-band bottom 0.21 eV above r²SCAN's, whose gap is 3.02 eV with the supercell's settings. Unless it is said below, a deep level stays put while those edges move, so its depth changes by that edge's shift.", "The formation energies and levels are from single points in our DFT code with r²SCAN, at the same k-point, on the structures that VASP relaxed: the perfect cell's and the defect's at charges of +1, 0 and −1, and also as the trapped hole distorts it. The elements' energies are our DFT code's too, as the chemical potentials are. The structures, the spins, the orbitals that decide which states count and the relaxation that follows a capture are VASP's. So are r²SCAN's own gap and band edges above.", "At a charge of −1, it has 2 Zn at 1.99 Å and 4 Mg at 2.09 Å, where O had 4 Mg at 2.11 Å and 2 Zn at 2.11 Å. At a charge of 0, with one unpaired electron and 40% of the atoms' spin on one N, it has 2 Zn at 2.08 Å and 4 Mg at 2.13 Å, where O had 4 Mg at 2.11 Å and 2 Zn at 2.11 Å.", "These energies put the crystal 22 meV per atom above its competing phases of other formulas, which is within the functional's error, so it is taken as level with them, which narrows the chemical potentials' range or fixes them.", "At a charge of 0 the defect can capture an electron from the conduction-band bottom, which frees 2.60 eV. The atoms then move, by 1.3 amu^½ Å in mass-weighted distance, and give 0.88 eV to phonons, so the emission peaks at 1.72 eV. Of that relaxation, 0.41 eV is the correction for the cell's size, mostly for the ions' polarisation beyond it. The motion and its forces are only those within the cell. By the forces that set off that motion, the phonons' mean energy is 67 meV, and so the Huang–Rhys factor is 13. That makes the band 0.57 eV wide at half its height in the cold, and 0.62 eV at 300 K. The two states' parabolas cross 0.84 eV up, which is the classical barrier to capture without light. Any error in HSE06's gap passes into these energies. Stiff modes rule the phonons' mean energy, so the Huang–Rhys factor is a lower bound. In our tests in GaN, this method's emission peaks were 0.15 to 0.9 eV too low.", "With the Fermi level at the valence-band top, the formation energy is 4.37 eV at a charge of +1. By these runs that charge is never stable, and in a larger cell the defect may not keep it.", "Only the nearest neighbours are listed, so longer bonds may be left out. HSE06 often makes so wide a gap too narrow, by a few tenths of an eV or, in the widest, by over 2 eV, so levels may lie further from one edge or both than is given, and one just inside the true gap may be missed. The edges' error also passes into the formation energies of charged states, and of those with a shallow or localised carrier."]}, "run_times": {"this_property": ["Our DFT code, r²SCAN single point, 6 runs: from 4 s (8 atoms, 128 k-points) to 49 s (96 atoms, 1 k-point, spin-polarised) on 4 vCPUs, summing to 2.2 min.", "Our DFT code, HSE06 single point with band energies (8 atoms, 5×5×5 k-mesh, bands at 1 k-point): 11 s on 16 vCPUs (AMD EPYC).", "Our DFT code, r²SCAN single point with band energies, 2 runs (8 atoms, 256 k-points): 3 s (bands at 4 k-points) and 6 s (bands at 22 k-points) on 4 vCPUs (Intel Xeon).", "Our DFT code, r²SCAN DFPT Γ-point phonons, permittivity and Born charges with their ground state (8 atoms, 128 k-points, further k-points of its own for the field's response): 25 s on 4 vCPUs (Intel Xeon 6975P-C).", "pydefect, finite-size charge corrections, 17 runs: 2 to 4 s each on 4 vCPUs, summing to 49 s.", "Its runs, timed or not, include those on the perfect crystal, and any on an element, but not those behind its hull of competing phases."]}}